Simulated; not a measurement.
{"formula": "La2MgZn", "space_group": "P4/mmm", "property": "electric field gradients and quadrupole couplings", "method": {"name": "r²SCAN", "program": "dft", "known_error": "In our tests on 74 crystals, 83 quadrupole couplings of various elements lay typically 10% from the measured ones, and within 25% four times in five, though small ones can be far off."}, "notes": ["The gradients are for atoms at rest. Vzz is the tensor's principal value of largest size. A coupling is the size of eQVzz/h, for the isotope's tabulated quadrupole moment Q (Stone, IAEA, INDC(NDS)-0833, 2021)."], "caution": "Some of these results are doubtful; see the notes after them.", "structure": {"cell": {"a": 3.834, "c": 7.85}, "sites": [["La", "2g", 0, 0, 0.2774], ["Mg", "1c", 0.5, 0.5, 0], ["Zn", "1d", 0.5, 0.5, 0.5]], "relaxed_in": "r²SCAN", "starting_structure": "a calculated one from the Alexandria database"}, "values": {"sites": {"La": {"Vzz_1e21_V_per_m2": 1.15, "asymmetry": 0.0, "Vzz_axis": "along c (towards a neighbouring La)", "isotope": "139La", "quadrupole_coupling_size_MHz": 5.75, "highest_NQR_line_MHz": 1.23}, "Mg": {"Vzz_1e21_V_per_m2": 0.23, "asymmetry": 0.0, "isotope": "25Mg", "quadrupole_coupling_size_MHz": 1.1, "highest_NQR_line_MHz": 0.33}, "Zn": {"Vzz_1e21_V_per_m2": -0.39, "asymmetry": 0.0, "isotope": "67Zn", "quadrupole_coupling_size_MHz": 1.16, "highest_NQR_line_MHz": 0.347}}}, "ground_state": {"method": "r²SCAN", "program": "dft", "energy_above_hull_meV_per_atom": 0, "magnetic_order": "none"}, "notes_on_the_results": {"notes": ["At Mg and Zn, a coarser mesh of k-points may change the gradient by up to a quarter, or by 0.04 × 10²¹ V/m² where it is small."]}, "run_times": {"this_property": ["r²SCAN single point with electric field gradients (4 atoms, 8,712 k-points): 18 s on 16 vCPUs (AMD EPYC).", "r²SCAN single point with electric field gradients (4 atoms, 3,388 k-points): 20 s on 4 vCPUs (AMD EPYC).", "Together these used 6.1 vCPU-minutes."]}}